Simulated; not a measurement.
{"series": "On GaF₃(01-12) at its sixfold site, one Ga atom takes 1 of an anionic ligand in exchange for the surface's halide", "what_changes": "the ligand", "about": "These values are gathered from the members' own records, and the series may have further members that aren't given here. A pair of members is compared in the methods that have both. The methods disagree on it if two put it in opposite orders, each by more than any stated margin, and it's otherwise too close to tell if one is within that margin. Signs are counted likewise. A percentage is null where the mean size is within the margin. Agreement between methods doesn't show that they're right.", "quantities": [{"quantity": "the energy to take up the last ligand from its acid, in eV", "methods_and_checks": ["A model of a step in thermal atomic layer etching. Materials and reagents are varied systematically, so this pair needn't be a known or workable etch. Each value is the energy of its equation's right side less the left, so a large positive one is a very unfavourable step. What isn't in square brackets is a gas. Each gas is the one written molecule, though some would condense or form dimers, as those of Al and Ga do strongly. Plane-wave PAW DFT, with no zero-point terms. Learned potentials proposed the structures, r²SCAN+rVV10 converged them, and any other method is a single point on those. RPBE has no dispersion term, so can put a state that dispersion binds, as it does a large adsorbed molecule, far too high. This sort missed our check against the temperatures at which chlorosilanes and TiCl₄ begin to etch fluoride powders, which tests only an order. Over 17 cases, the energy of an atom's whole removal from one flat face in r²SCAN+rVV10 put 28 of 38 like pairs (74%) in the measured order, where the mark was 75% and chance gives 50%. Those cases rest on seven slabs, and no other ligand or sort of surface was tested. With two or more ligands on the atom, one search alone can miss a far lower form. "], "members": [{"member": "Br", "note": "[surface] + HBr → [Ga with 1 Br] + HF.", "r²SCAN+rVV10": -0.32, "HSE06-D3(BJ)": -0.45, "rev-vdW-DF2": -0.36, "RPBE": -0.21, "ωB97M-V": -0.37}, {"member": "CH₃", "note": "[surface] + CH₄ → [Ga with 1 CH₃] + HF. By a learned potential, the surface with 1 CH₃ on its Ga atom and 1 F fewer is metastable by about 0.5 eV.", "r²SCAN+rVV10": 0.88, "HSE06-D3(BJ)": 0.73, "rev-vdW-DF2": 0.67, "RPBE": 0.8, "ωB97M-V": 0.78}, {"member": "Cl", "note": "[surface] + HCl → [Ga with 1 Cl] + HF.", "r²SCAN+rVV10": -0.21, "HSE06-D3(BJ)": -0.31, "rev-vdW-DF2": -0.24, "RPBE": -0.12, "ωB97M-V": -0.26}, {"member": "C₂H₅", "note": "[surface] + C₂H₆ → [Ga with 1 C₂H₅] + HF. By a learned potential, the surface with 1 C₂H₅ on its Ga atom and 1 F fewer is metastable by about 0.5 eV.", "r²SCAN+rVV10": 0.77, "HSE06-D3(BJ)": 0.7, "rev-vdW-DF2": 0.59, "RPBE": 0.98, "ωB97M-V": 0.7}, {"member": "HCOO", "note": "[surface] + HCOOH → [Ga with 1 HCOO] + HF. By a learned potential, the surface with 1 HCOO on its Ga atom and 1 F fewer is metastable by about 0.5 eV.", "r²SCAN+rVV10": -1.15, "HSE06-D3(BJ)": -1.05, "rev-vdW-DF2": -0.96, "RPBE": -0.45, "ωB97M-V": -1.15}, {"member": "Me₂amd", "note": "[surface] + H(Me₂amd) → [Ga with 1 Me₂amd] + HF. Me₂amd is N,N'-dimethylacetamidinate.", "r²SCAN+rVV10": -1.57, "HSE06-D3(BJ)": -1.48, "rev-vdW-DF2": -1.42, "RPBE": -0.28, "ωB97M-V": -1.61}, {"member": "NMe₂", "note": "[surface] + HNMe₂ → [Ga with 1 NMe₂] + HF. NMe₂ is dimethylamide.", "r²SCAN+rVV10": 0.2, "HSE06-D3(BJ)": 0.25, "rev-vdW-DF2": 0.15, "RPBE": 0.93, "ωB97M-V": 0.15}, {"member": "OCH₃", "note": "[surface] + CH₃OH → [Ga with 1 OCH₃] + HF. By a learned potential, the surface with 1 OCH₃ on its Ga atom and 1 F fewer is metastable by about 0.9 eV.", "r²SCAN+rVV10": -0.22, "HSE06-D3(BJ)": -0.24, "rev-vdW-DF2": -0.27, "RPBE": 0.07, "ωB97M-V": -0.28}, {"member": "acac", "note": "[surface] + Hacac → [Ga with 1 acac] + HF. acac is acetylacetonate.", "r²SCAN+rVV10": -1.24, "HSE06-D3(BJ)": -1.16, "rev-vdW-DF2": -1.01, "RPBE": -0.17, "ωB97M-V": -1.33}, {"member": "hfac", "note": "[surface] + Hhfac → [Ga with 1 hfac] + HF. hfac is hexafluoroacetylacetonate.", "r²SCAN+rVV10": -1.08, "HSE06-D3(BJ)": -0.71, "rev-vdW-DF2": -0.61, "RPBE": 0.71, "ωB97M-V": -1.04}], "agreement": {"margin": 0.03, "all methods but RPBE": {"on_each_member's_sign": {"agree": 10, "disagree": 0}, "on_each_pair's_order": {"agree": 43, "disagree": 0, "too_close_to_tell": 2}}, "all methods": {"on_each_member's_sign": {"agree": 8, "disagree": 2}, "on_each_pair's_order": {"agree": 36, "disagree": 8, "too_close_to_tell": 1}}, "HSE06-D3(BJ) against r²SCAN+rVV10": {"on_each_member's_sign": {"agree": 10, "disagree": 0}, "on_each_pair's_order": {"agree": 43, "disagree": 0, "too_close_to_tell": 2}, "mean_difference": 0.022, "mean_absolute_difference_as_percent_of_the_mean_size": 15.2, "mean_absolute_difference_in_changes_between_members_as_percent_of_their_mean_size": 17.0}, "rev-vdW-DF2 against r²SCAN+rVV10": {"on_each_member's_sign": {"agree": 10, "disagree": 0}, "on_each_pair's_order": {"agree": 44, "disagree": 0, "too_close_to_tell": 1}, "mean_difference": 0.048, "mean_absolute_difference_as_percent_of_the_mean_size": 20.9, "mean_absolute_difference_in_changes_between_members_as_percent_of_their_mean_size": 23.7}, "ωB97M-V against r²SCAN+rVV10": {"on_each_member's_sign": {"agree": 10, "disagree": 0}, "on_each_pair's_order": {"agree": 44, "disagree": 0, "too_close_to_tell": 1}, "mean_difference": -0.047, "mean_absolute_difference_as_percent_of_the_mean_size": 7.2, "mean_absolute_difference_in_changes_between_members_as_percent_of_their_mean_size": 4.5}, "RPBE against r²SCAN+rVV10": {"on_each_member's_sign": {"agree": 8, "disagree": 2}, "on_each_pair's_order": {"agree": 36, "disagree": 8, "too_close_to_tell": 1}, "mean_difference": 0.62, "mean_absolute_difference_as_percent_of_the_mean_size": 83.2, "mean_absolute_difference_in_changes_between_members_as_percent_of_their_mean_size": 70.2}}}, {"quantity": "the energy for the atom to leave with its ligands, in eV", "methods_and_checks": ["A model of a step in thermal atomic layer etching. Materials and reagents are varied systematically, so this pair needn't be a known or workable etch. Each value is the energy of its equation's right side less the left, so a large positive one is a very unfavourable step. What isn't in square brackets is a gas. Each gas is the one written molecule, though some would condense or form dimers, as those of Al and Ga do strongly. Plane-wave PAW DFT, with no zero-point terms. Learned potentials proposed the structures, r²SCAN+rVV10 converged them, and any other method is a single point on those. RPBE has no dispersion term, so can put a state that dispersion binds, as it does a large adsorbed molecule, far too high. This sort missed our check against the temperatures at which chlorosilanes and TiCl₄ begin to etch fluoride powders, which tests only an order. Over 17 cases, the energy of an atom's whole removal from one flat face in r²SCAN+rVV10 put 28 of 38 like pairs (74%) in the measured order, where the mark was 75% and chance gives 50%. Those cases rest on seven slabs, and no other ligand or sort of surface was tested. With two or more ligands on the atom, one search alone can miss a far lower form. "], "members": [{"member": "Br", "note": "[Ga with 1 Br] → [vacancy] + GaF₂Br. In r²SCAN+rVV10 the vacancy can heal by 1.0 eV.", "r²SCAN+rVV10": 4.42, "HSE06-D3(BJ)": 3.93, "rev-vdW-DF2": 3.42, "RPBE": 1.72, "ωB97M-V": 4.19}, {"member": "CH₃", "note": "[Ga with 1 CH₃] → [vacancy] + GaF₂(CH₃). By a learned potential, the surface with 1 CH₃ on its Ga atom and 1 F fewer is metastable by about 0.5 eV. In r²SCAN+rVV10 the vacancy can heal by 1.0 eV.", "r²SCAN+rVV10": 4.34, "HSE06-D3(BJ)": 3.83, "rev-vdW-DF2": 3.42, "RPBE": 1.76, "ωB97M-V": 4.09}, {"member": "Cl", "note": "[Ga with 1 Cl] → [vacancy] + GaF₂Cl. In r²SCAN+rVV10 the vacancy can heal by 1.0 eV.", "r²SCAN+rVV10": 4.46, "HSE06-D3(BJ)": 3.95, "rev-vdW-DF2": 3.46, "RPBE": 1.78, "ωB97M-V": 4.22}, {"member": "C₂H₅", "note": "[Ga with 1 C₂H₅] → [vacancy] + GaF₂(C₂H₅). By a learned potential, the surface with 1 C₂H₅ on its Ga atom and 1 F fewer is metastable by about 0.5 eV. In r²SCAN+rVV10 the vacancy can heal by 1.0 eV.", "r²SCAN+rVV10": 4.48, "HSE06-D3(BJ)": 3.91, "rev-vdW-DF2": 3.52, "RPBE": 1.63, "ωB97M-V": 4.22}, {"member": "HCOO", "note": "[Ga with 1 HCOO] → [vacancy] + GaF₂(HCOO). By a learned potential, the surface with 1 HCOO on its Ga atom and 1 F fewer is metastable by about 0.5 eV. In r²SCAN+rVV10 the vacancy can heal by 1.0 eV.", "r²SCAN+rVV10": 5.34, "HSE06-D3(BJ)": 4.73, "rev-vdW-DF2": 4.2, "RPBE": 2.24, "ωB97M-V": 5.09}, {"member": "Me₂amd", "note": "[Ga with 1 Me₂amd] → [vacancy] + GaF₂(Me₂amd). In r²SCAN+rVV10 the vacancy can heal by 1.0 eV.", "r²SCAN+rVV10": 5.49, "HSE06-D3(BJ)": 4.82, "rev-vdW-DF2": 4.37, "RPBE": 1.84, "ωB97M-V": 5.28}, {"member": "NMe₂", "note": "[Ga with 1 NMe₂] → [vacancy] + GaF₂(NMe₂). In r²SCAN+rVV10 the vacancy can heal by 1.0 eV.", "r²SCAN+rVV10": 4.7, "HSE06-D3(BJ)": 4.05, "rev-vdW-DF2": 3.66, "RPBE": 1.45, "ωB97M-V": 4.45}, {"member": "OCH₃", "note": "[Ga with 1 OCH₃] → [vacancy] + GaF₂(OCH₃). By a learned potential, the surface with 1 OCH₃ on its Ga atom and 1 F fewer is metastable by about 0.9 eV. In r²SCAN+rVV10 the vacancy can heal by 1.0 eV.", "r²SCAN+rVV10": 5.1, "HSE06-D3(BJ)": 4.54, "rev-vdW-DF2": 4.07, "RPBE": 2.24, "ωB97M-V": 4.87}, {"member": "acac", "note": "[Ga with 1 acac] → [vacancy] + GaF₂(acac). In r²SCAN+rVV10 the vacancy can heal by 1.0 eV.", "r²SCAN+rVV10": 4.81, "HSE06-D3(BJ)": 4.2, "rev-vdW-DF2": 3.73, "RPBE": 1.5, "ωB97M-V": 4.6}, {"member": "hfac", "note": "[Ga with 1 hfac] → [vacancy] + GaF₂(hfac). In r²SCAN+rVV10 the vacancy can heal by 1.0 eV.", "r²SCAN+rVV10": 4.89, "HSE06-D3(BJ)": 4.0, "rev-vdW-DF2": 3.55, "RPBE": 0.85, "ωB97M-V": 4.59}], "agreement": {"margin": 0.03, "all methods but RPBE": {"on_each_member's_sign": {"agree": 10, "disagree": 0}, "on_each_pair's_order": {"agree": 38, "disagree": 3, "too_close_to_tell": 4}}, "all methods": {"on_each_member's_sign": {"agree": 10, "disagree": 0}, "on_each_pair's_order": {"agree": 22, "disagree": 20, "too_close_to_tell": 3}}, "HSE06-D3(BJ) against r²SCAN+rVV10": {"on_each_member's_sign": {"agree": 10, "disagree": 0}, "on_each_pair's_order": {"agree": 40, "disagree": 2, "too_close_to_tell": 3}, "mean_difference": -0.607, "mean_absolute_difference_as_percent_of_the_mean_size": 12.6, "mean_absolute_difference_in_changes_between_members_as_percent_of_their_mean_size": 26.3}, "rev-vdW-DF2 against r²SCAN+rVV10": {"on_each_member's_sign": {"agree": 10, "disagree": 0}, "on_each_pair's_order": {"agree": 40, "disagree": 2, "too_close_to_tell": 3}, "mean_difference": -1.06, "mean_absolute_difference_as_percent_of_the_mean_size": 22.1, "mean_absolute_difference_in_changes_between_members_as_percent_of_their_mean_size": 27.6}, "ωB97M-V against r²SCAN+rVV10": {"on_each_member's_sign": {"agree": 10, "disagree": 0}, "on_each_pair's_order": {"agree": 41, "disagree": 0, "too_close_to_tell": 4}, "mean_difference": -0.243, "mean_absolute_difference_as_percent_of_the_mean_size": 5.1, "mean_absolute_difference_in_changes_between_members_as_percent_of_their_mean_size": 6.2}, "RPBE against r²SCAN+rVV10": {"on_each_member's_sign": {"agree": 10, "disagree": 0}, "on_each_pair's_order": {"agree": 23, "disagree": 19, "too_close_to_tell": 3}, "mean_difference": -3.1, "mean_absolute_difference_as_percent_of_the_mean_size": 64.6, "mean_absolute_difference_in_changes_between_members_as_percent_of_their_mean_size": 114.5}}}, {"quantity": "the energy of the whole removal from this site, in eV", "methods_and_checks": ["A model of a step in thermal atomic layer etching. Materials and reagents are varied systematically, so this pair needn't be a known or workable etch. Each value is the energy of its equation's right side less the left, so a large positive one is a very unfavourable step. What isn't in square brackets is a gas. Each gas is the one written molecule, though some would condense or form dimers, as those of Al and Ga do strongly. Plane-wave PAW DFT, with no zero-point terms. Learned potentials proposed the structures, r²SCAN+rVV10 converged them, and any other method is a single point on those. RPBE has no dispersion term, so can put a state that dispersion binds, as it does a large adsorbed molecule, far too high. This sort missed our check against the temperatures at which chlorosilanes and TiCl₄ begin to etch fluoride powders, which tests only an order. Over 17 cases, the energy of an atom's whole removal from one flat face in r²SCAN+rVV10 put 28 of 38 like pairs (74%) in the measured order, where the mark was 75% and chance gives 50%. Those cases rest on seven slabs, and no other ligand or sort of surface was tested. With two or more ligands on the atom, one search alone can miss a far lower form. "], "members": [{"member": "Br", "note": "[surface] + HBr → [vacancy] + GaF₂Br + HF. In r²SCAN+rVV10 the vacancy can heal by 1.0 eV.", "r²SCAN+rVV10": 4.1, "HSE06-D3(BJ)": 3.47, "rev-vdW-DF2": 3.07, "RPBE": 1.51, "ωB97M-V": 3.81}, {"member": "CH₃", "note": "[surface] + CH₄ → [vacancy] + GaF₂(CH₃) + HF. In r²SCAN+rVV10 the vacancy can heal by 1.0 eV.", "r²SCAN+rVV10": 5.22, "HSE06-D3(BJ)": 4.56, "rev-vdW-DF2": 4.09, "RPBE": 2.55, "ωB97M-V": 4.87}, {"member": "Cl", "note": "[surface] + HCl → [vacancy] + GaF₂Cl + HF. In r²SCAN+rVV10 the vacancy can heal by 1.0 eV.", "r²SCAN+rVV10": 4.25, "HSE06-D3(BJ)": 3.64, "rev-vdW-DF2": 3.22, "RPBE": 1.66, "ωB97M-V": 3.96}, {"member": "C₂H₅", "note": "[surface] + C₂H₆ → [vacancy] + GaF₂(C₂H₅) + HF. In r²SCAN+rVV10 the vacancy can heal by 1.0 eV.", "r²SCAN+rVV10": 5.26, "HSE06-D3(BJ)": 4.61, "rev-vdW-DF2": 4.12, "RPBE": 2.61, "ωB97M-V": 4.92}, {"member": "HCOO", "note": "[surface] + HCOOH → [vacancy] + GaF₂(HCOO) + HF. In r²SCAN+rVV10 the vacancy can heal by 1.0 eV.", "r²SCAN+rVV10": 4.2, "HSE06-D3(BJ)": 3.67, "rev-vdW-DF2": 3.24, "RPBE": 1.8, "ωB97M-V": 3.94}, {"member": "Me₂amd", "note": "[surface] + H(Me₂amd) → [vacancy] + GaF₂(Me₂amd) + HF. In r²SCAN+rVV10 the vacancy can heal by 1.0 eV.", "r²SCAN+rVV10": 3.93, "HSE06-D3(BJ)": 3.34, "rev-vdW-DF2": 2.95, "RPBE": 1.55, "ωB97M-V": 3.66}, {"member": "NMe₂", "note": "[surface] + HNMe₂ → [vacancy] + GaF₂(NMe₂) + HF. In r²SCAN+rVV10 the vacancy can heal by 1.0 eV.", "r²SCAN+rVV10": 4.9, "HSE06-D3(BJ)": 4.3, "rev-vdW-DF2": 3.81, "RPBE": 2.38, "ωB97M-V": 4.6}, {"member": "OCH₃", "note": "[surface] + CH₃OH → [vacancy] + GaF₂(OCH₃) + HF. In r²SCAN+rVV10 the vacancy can heal by 1.0 eV.", "r²SCAN+rVV10": 4.87, "HSE06-D3(BJ)": 4.31, "rev-vdW-DF2": 3.8, "RPBE": 2.31, "ωB97M-V": 4.59}, {"member": "acac", "note": "[surface] + Hacac → [vacancy] + GaF₂(acac) + HF. In r²SCAN+rVV10 the vacancy can heal by 1.0 eV.", "r²SCAN+rVV10": 3.57, "HSE06-D3(BJ)": 3.04, "rev-vdW-DF2": 2.71, "RPBE": 1.33, "ωB97M-V": 3.28}, {"member": "hfac", "note": "[surface] + Hhfac → [vacancy] + GaF₂(hfac) + HF. In r²SCAN+rVV10 the vacancy can heal by 1.0 eV.", "r²SCAN+rVV10": 3.81, "HSE06-D3(BJ)": 3.29, "rev-vdW-DF2": 2.94, "RPBE": 1.56, "ωB97M-V": 3.55}], "agreement": {"margin": 0.03, "all methods but RPBE": {"on_each_member's_sign": {"agree": 10, "disagree": 0}, "on_each_pair's_order": {"agree": 41, "disagree": 0, "too_close_to_tell": 4}}, "all methods": {"on_each_member's_sign": {"agree": 10, "disagree": 0}, "on_each_pair's_order": {"agree": 39, "disagree": 3, "too_close_to_tell": 3}}, "HSE06-D3(BJ) against r²SCAN+rVV10": {"on_each_member's_sign": {"agree": 10, "disagree": 0}, "on_each_pair's_order": {"agree": 43, "disagree": 0, "too_close_to_tell": 2}, "mean_difference": -0.588, "mean_absolute_difference_as_percent_of_the_mean_size": 13.3, "mean_absolute_difference_in_changes_between_members_as_percent_of_their_mean_size": 8.5}, "rev-vdW-DF2 against r²SCAN+rVV10": {"on_each_member's_sign": {"agree": 10, "disagree": 0}, "on_each_pair's_order": {"agree": 41, "disagree": 0, "too_close_to_tell": 4}, "mean_difference": -1.02, "mean_absolute_difference_as_percent_of_the_mean_size": 23.0, "mean_absolute_difference_in_changes_between_members_as_percent_of_their_mean_size": 16.3}, "ωB97M-V against r²SCAN+rVV10": {"on_each_member's_sign": {"agree": 10, "disagree": 0}, "on_each_pair's_order": {"agree": 43, "disagree": 0, "too_close_to_tell": 2}, "mean_difference": -0.293, "mean_absolute_difference_as_percent_of_the_mean_size": 6.6, "mean_absolute_difference_in_changes_between_members_as_percent_of_their_mean_size": 4.8}, "RPBE against r²SCAN+rVV10": {"on_each_member's_sign": {"agree": 10, "disagree": 0}, "on_each_pair's_order": {"agree": 40, "disagree": 3, "too_close_to_tell": 2}, "mean_difference": -2.49, "mean_absolute_difference_as_percent_of_the_mean_size": 56.3, "mean_absolute_difference_in_changes_between_members_as_percent_of_their_mean_size": 25.8}}}, {"quantity": "the energy of the whole removal from the bulk crystal, in eV", "methods_and_checks": ["A model of a step in thermal atomic layer etching. Materials and reagents are varied systematically, so this pair needn't be a known or workable etch. Each value is the energy of its equation's right side less the left, so a large positive one is a very unfavourable step. What isn't in square brackets is a gas. Each gas is the one written molecule, though some would condense or form dimers, as those of Al and Ga do strongly. Plane-wave PAW DFT, with no zero-point terms. Learned potentials proposed the structures, r²SCAN+rVV10 converged them, and any other method is a single point on those. RPBE has no dispersion term, so can put a state that dispersion binds, as it does a large adsorbed molecule, far too high. This sort missed our check against the temperatures at which chlorosilanes and TiCl₄ begin to etch fluoride powders, which tests only an order. Over 17 cases, the energy of an atom's whole removal from one flat face in r²SCAN+rVV10 put 28 of 38 like pairs (74%) in the measured order, where the mark was 75% and chance gives 50%. Those cases rest on seven slabs, and no other ligand or sort of surface was tested. With two or more ligands on the atom, one search alone can miss a far lower form. "], "members": [{"member": "Br", "note": "[Ga's share of the crystal] + HBr → GaF₂Br + HF.", "r²SCAN+rVV10": 2.36, "HSE06-D3(BJ)": 1.9, "rev-vdW-DF2": 1.66, "RPBE": 0.59, "ωB97M-V": 2.18}, {"member": "CH₃", "note": "[Ga's share of the crystal] + CH₄ → GaF₂(CH₃) + HF.", "r²SCAN+rVV10": 3.48, "HSE06-D3(BJ)": 2.98, "rev-vdW-DF2": 2.68, "RPBE": 1.63, "ωB97M-V": 3.23}, {"member": "Cl", "note": "[Ga's share of the crystal] + HCl → GaF₂Cl + HF.", "r²SCAN+rVV10": 2.51, "HSE06-D3(BJ)": 2.06, "rev-vdW-DF2": 1.81, "RPBE": 0.74, "ωB97M-V": 2.32}, {"member": "C₂H₅", "note": "[Ga's share of the crystal] + C₂H₆ → GaF₂(C₂H₅) + HF.", "r²SCAN+rVV10": 3.52, "HSE06-D3(BJ)": 3.03, "rev-vdW-DF2": 2.71, "RPBE": 1.69, "ωB97M-V": 3.29}, {"member": "HCOO", "note": "[Ga's share of the crystal] + HCOOH → GaF₂(HCOO) + HF.", "r²SCAN+rVV10": 2.46, "HSE06-D3(BJ)": 2.1, "rev-vdW-DF2": 1.83, "RPBE": 0.88, "ωB97M-V": 2.31}, {"member": "Me₂amd", "note": "[Ga's share of the crystal] + H(Me₂amd) → GaF₂(Me₂amd) + HF.", "r²SCAN+rVV10": 2.19, "HSE06-D3(BJ)": 1.76, "rev-vdW-DF2": 1.54, "RPBE": 0.63, "ωB97M-V": 2.03}, {"member": "NMe₂", "note": "[Ga's share of the crystal] + HNMe₂ → GaF₂(NMe₂) + HF.", "r²SCAN+rVV10": 3.16, "HSE06-D3(BJ)": 2.72, "rev-vdW-DF2": 2.4, "RPBE": 1.46, "ωB97M-V": 2.96}, {"member": "OCH₃", "note": "[Ga's share of the crystal] + CH₃OH → GaF₂(OCH₃) + HF.", "r²SCAN+rVV10": 3.13, "HSE06-D3(BJ)": 2.73, "rev-vdW-DF2": 2.39, "RPBE": 1.39, "ωB97M-V": 2.96}, {"member": "acac", "note": "[Ga's share of the crystal] + Hacac → GaF₂(acac) + HF.", "r²SCAN+rVV10": 1.83, "HSE06-D3(BJ)": 1.46, "rev-vdW-DF2": 1.3, "RPBE": 0.41, "ωB97M-V": 1.64}, {"member": "hfac", "note": "[Ga's share of the crystal] + Hhfac → GaF₂(hfac) + HF.", "r²SCAN+rVV10": 2.07, "HSE06-D3(BJ)": 1.71, "rev-vdW-DF2": 1.53, "RPBE": 0.64, "ωB97M-V": 1.92}], "agreement": {"margin": 0.03, "all methods but RPBE": {"on_each_member's_sign": {"agree": 10, "disagree": 0}, "on_each_pair's_order": {"agree": 41, "disagree": 1, "too_close_to_tell": 3}}, "all methods": {"on_each_member's_sign": {"agree": 10, "disagree": 0}, "on_each_pair's_order": {"agree": 39, "disagree": 3, "too_close_to_tell": 3}}, "HSE06-D3(BJ) against r²SCAN+rVV10": {"on_each_member's_sign": {"agree": 10, "disagree": 0}, "on_each_pair's_order": {"agree": 43, "disagree": 1, "too_close_to_tell": 1}, "mean_difference": -0.426, "mean_absolute_difference_as_percent_of_the_mean_size": 15.9, "mean_absolute_difference_in_changes_between_members_as_percent_of_their_mean_size": 8.6}, "rev-vdW-DF2 against r²SCAN+rVV10": {"on_each_member's_sign": {"agree": 10, "disagree": 0}, "on_each_pair's_order": {"agree": 41, "disagree": 0, "too_close_to_tell": 4}, "mean_difference": -0.686, "mean_absolute_difference_as_percent_of_the_mean_size": 25.7, "mean_absolute_difference_in_changes_between_members_as_percent_of_their_mean_size": 16.3}, "ωB97M-V against r²SCAN+rVV10": {"on_each_member's_sign": {"agree": 10, "disagree": 0}, "on_each_pair's_order": {"agree": 43, "disagree": 0, "too_close_to_tell": 2}, "mean_difference": -0.187, "mean_absolute_difference_as_percent_of_the_mean_size": 7.0, "mean_absolute_difference_in_changes_between_members_as_percent_of_their_mean_size": 5.4}, "RPBE against r²SCAN+rVV10": {"on_each_member's_sign": {"agree": 10, "disagree": 0}, "on_each_pair's_order": {"agree": 40, "disagree": 3, "too_close_to_tell": 2}, "mean_difference": -1.66, "mean_absolute_difference_as_percent_of_the_mean_size": 62.3, "mean_absolute_difference_in_changes_between_members_as_percent_of_their_mean_size": 25.8}}}]}